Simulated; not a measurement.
{"molecule": "FeCpEt(CO)2", "what": "The cross section and rate for the ionisation of dicarbonyl(cyclopentadienyl)(ethyl)iron by electrons, with its polarisability, in the gas", "formula": "C9H10FeO2", "ligands": {"Cp": "cyclopentadienyl", "Et": "ethyl", "CO": "carbonyl"}, "about": "Each species is calculated as one molecule in vacuum, in its lowest form found. Molecules are chosen to fill series, and some have never been made.", "series": ["The ions of FeCp(CO)2X, in the gas"], "method": {"structure": "The lowest form found of the neutral, a singlet, from starts that the learned potential OrbMol-v2 proposed. It was relaxed in ωB97X-D3(BJ), in PySCF.", "cross_section": "The binary-encounter-Bethe (BEB) model of Kim and Rudd (Phys. Rev. A 50, 3954), a formula with no fitted constant, on the binding and kinetic energies of Hartree–Fock orbitals from PySCF 2.15.1. Those are in def2-TZVP. The level with the largest share (35%) of the orbital that ωB97X-D3(BJ)'s ion lacks is moved to ωB97M-V's vertical ionisation energy, as is any that lies above that, and the others keep Hartree–Fock's energies, which are often too deep. The rates depend strongly on those levels, so they're rougher than the peak. It's the total over all the ions that a collision gives, but leaves out excitation followed by autoionisation. Orbitals of like energies are listed together. Atoms beyond Ne have that basis uncontracted, and SBKJC core potentials, after Huo and Kim (Chem. Phys. Lett. 319, 576). Ionisation from those cores is left out.", "on_G₀W₀'s_levels": "The same sum, on ωB97X-D3(BJ)'s orbitals in that basis, with their binding energies from PySCF's G₀W₀ (density-fitted, by analytic continuation), and with no level moved. Each estimates a band of the photoelectron spectrum, without spin–orbit coupling, though beyond about 20 eV a real band often breaks up into satellites. Levels that DFT puts deeper than 40 eV only keep DFT's energies, and are marked so. A level's make-up is Löwdin's, in the free atoms' orbitals.", "dipole_and_polarisability": "ωB97M-V without its VV10 term, in PySCF, with all electrons in x2c-TZVPPall and diffuse functions. The polarisability is the electronic part alone, from the dipole in small static fields."}, "checks_against_measurements": ["On 1 measured peak cross section of a transition metal's compound, BEB on Hartree–Fock's levels is off by 0.30 Å² (2.0%), but that is too few to judge. BEB on G₀W₀'s levels is off by 9.7%.", "The rates, and the cross sections away from the peak, aren't checked.", "On 23 measured first photoelectron bands of transition metals' compounds (mostly closed shells), G₀W₀ is off by a mean of 0.25 eV (2.6%) and at most 0.7 eV, which passes the limit of 5% that was set beforehand. Their deeper levels aren't checked.", "On 16 measured polarisabilities (of hydrides, halides, three metallocenes and OsO4), ωB97M-V is off by a mean of 0.31 Å³ (3.6%), which passes the limit of 6% that was set beforehand, as do its trends. It had no case like this one, so this counts as unchecked."], "doubts": ["Some of these results are doubtful; see the notes after them."], "vertical_ionisation_energy_eV": {"ωB97M-V": 7.52, "PBE0-D3(BJ)": 7.46, "r²SCAN-D4": 7.64, "B2GP-PLYP-D3(BJ)": 8.0}, "Hartree–Fock_orbitals_[binding_eV,kinetic_eV,electrons]": [[9.1, 41.6, 2], [9.5, 44.0, 4], [12.1, 67.6, 2], [12.4, 92.9, 2, "moved to the ionisation energy"], [12.6, 121.2, 2], [13.6, 100.7, 4], [14.6, 45.5, 2], [14.7, 63.1, 2], [14.9, 39.9, 4], [15.5, 37.2, 4], [15.9, 32.1, 2], [17.0, 57.4, 2], [17.7, 54.3, 8], [18.9, 49.6, 2], [19.9, 32.3, 2], [20.6, 37.2, 4], [21.5, 40.5, 2], [22.0, 70.6, 2], [22.7, 58.1, 2], [26.7, 39.2, 6], [32.5, 38.5, 2], [41.2, 77.5, 4], [74.2, 104.0, 6], [114.7, 56.5, 2], [306.5, 436.0, 18], [562.3, 794.4, 4]], "BEB_cross_section_Å²": {"8 eV": 0.0534, "10 eV": 0.522, "12 eV": 1.53, "15 eV": 3.2, "20 eV": 7.23, "30 eV": 14.5, "50 eV": 21.4, "70 eV": 23.5, "100 eV": 23.7, "200 eV": 19.9, "500 eV": 12.3, "1000 eV": 7.59}, "its_peak": {"eV": 86, "Å²": 23.8}, "BEB_rate_coefficient_for_Maxwellian_electrons_m³_per_s": {"kT = 2 eV": {"value": 7.8e-16, "with_the_methods'_highest_and_lowest_ionisation_energies": [7.1e-16, 8e-16]}, "kT = 3 eV": {"value": 5.1e-15, "with_the_methods'_highest_and_lowest_ionisation_energies": [4.8e-15, 5.1e-15]}, "kT = 5 eV": {"value": 2.9e-14, "with_the_methods'_highest_and_lowest_ionisation_energies": [2.8e-14, 2.9e-14]}, "kT = 10 eV": {"value": 1.5e-13, "with_the_methods'_highest_and_lowest_ionisation_energies": [1.5e-13, 1.5e-13]}}, "on_G₀W₀'s_levels": {"G₀W₀_levels_[binding_eV,kinetic_eV,electrons,make-up]": [[7.8, 129.9, 2, "63% Fe 3d, 28% C 2p"], [8.3, 69.8, 2, "58% C 2p, 23% Fe 3d"], [8.4, 123.4, 2, "62% Fe 3d, 26% C 2p"], [8.8, 124.9, 2, "61% Fe 3d, 23% C 2p"], [9.7, 72.1, 2, "64% C 2p, 29% Fe 3d"], [9.7, 85.7, 2, "52% C 2p, 40% Fe 3d"], [11.9, 36.8, 2, "48% C 2p, 42% H 1s"], [12.3, 38.8, 2, "69% C 2p, 20% H 1s"], [13.4, 36.0, 4, "75% C 2p"], [13.6, 38.0, 4, "67% C 2p"], [14.1, 39.7, 2, "63% C 2p, 21% H 1s"], [14.3, 35.6, 2, "65% C 2p, 25% H 1s"], [14.6, 33.0, 2, "65% C 2p, 24% H 1s"], [14.7, 62.2, 2, "33% O 2p, 29% C 2p"], [15.4, 55.3, 4, "60% O 2p, 30% C 2p"], [15.7, 50.6, 6, "47% O 2p, 37% C 2p"], [18.0, 29.5, 2, "53% C 2p, 28% H 1s"], [18.4, 61.4, 2, "38% O 2p, 20% C 2s"], [18.5, 44.3, 4, "39% C 2p, 24% C 2s"], [18.7, 53.4, 2, "28% C 2s, 23% O 2p"], [19.5, 39.4, 2, "36% C 2s, 25% H 1s"], [23.1, 40.3, 6, "57% C 2s, 22% C 2p"], [27.6, 39.3, 2, "62% C 2s, 26% C 2p"], [34.3, 78.5, 4, "57% O 2s"], [63.3, 103.5, 6, "98% Fe 3p", "DFT's"], [98.7, 56.1, 2, "95% Fe 3s", "DFT's"], [280.6, 435.4, 18, "99% C 1s", "DFT's"], [524.9, 793.7, 4, "100% O 1s", "DFT's"]], "BEB_cross_section_Å²": {"8 eV": 0.0131, "10 eV": 0.618, "12 eV": 1.61, "15 eV": 3.84, "20 eV": 9.23, "30 eV": 17.8, "50 eV": 25.5, "70 eV": 27.6, "100 eV": 27.6, "200 eV": 23.0, "500 eV": 14.1, "1000 eV": 8.71}, "its_peak": {"eV": 84, "Å²": 27.9}, "BEB_rate_coefficient_for_Maxwellian_electrons_m³_per_s": {"kT = 2 eV": 8.9e-16, "kT = 3 eV": 6e-15, "kT = 5 eV": 3.6e-14, "kT = 10 eV": 1.8e-13}, "agreement": "Its first level, at 7.82 eV, is 4% above ωB97M-V's vertical ionisation energy. Its peak is 17% above that on Hartree–Fock's levels, and its rate at kT = 3 eV is 19% above theirs."}, "in_ωB97M-V": {"dipole_moment_D": 2.39, "mean_polarisability_Å³": 19.5}, "atoms_in_ωB97X-D3(BJ)_Å": "Fe 0.000 0.000 0.000; C 0.541 0.754 1.877; C 0.680 1.779 0.903; C 1.608 1.347 -0.077; C 2.081 0.046 0.311; C 1.428 -0.315 1.511; H -0.105 0.782 2.753; H 0.124 2.715 0.880; H 1.918 1.907 -0.958; H 2.801 -0.563 -0.235; H 1.556 -1.253 2.051; C -2.580 1.421 0.662; C -1.691 1.015 -0.514; H -3.461 1.995 0.322; H -2.050 2.051 1.394; H -2.961 0.545 1.212; H -1.354 1.912 -1.060; H -2.303 0.443 -1.232; C 0.066 -0.505 -1.691; O 0.111 -0.800 -2.796; C -1.079 -1.300 0.505; O -1.796 -2.122 0.853", "notes_on_the_results": {"doubts": ["In the reference determinant of B2GP-PLYP-D3(BJ), FeCpEt(CO)2⁺ at the neutral's structure is a mixture of spins (⟨S²⟩ is 1.00, against 0.75 for a pure doublet), which makes B2GP-PLYP-D3(BJ) less sure."]}, "run_times": ["ωB97X-D3(BJ) relaxations of a neutral species, with its vibrations, and its single points in four functionals and with spin–orbit coupling, and its ions at that structure, its Hartree–Fock orbitals and its dipole in small fields, in PySCF (22 atoms): 1,423 s on 16 vCPUs (AMD EPYC).", "ωB97X-D3(BJ) single points of a neutral and its cation, with the neutral's Hartree–Fock orbitals and G0W0 levels, in PySCF (22 atoms): 228 s on 16 vCPUs (AMD EPYC)."]}